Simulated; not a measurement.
{"formula": "SrSn3Se4", "space_group": "Pm", "property": "second-order optical susceptibility", "method": {"name": "r²SCAN perturbation theory to third order, for the electrons at low frequency with the ions held, on the structure from r²SCAN+rVV10", "program": "The DFT code, with our own scripts for the figures over directions", "known_error": "In our tests on CdTe, ZnGeP₂, GaAs and ZnO, whose gaps in r²SCAN are under 1.5 eV, the largest entries were 1.2, 1.2, 1.35 and 3.2 times those measured with infrared light (ZnO's by Zu et al., arXiv:2304.14532), and a smaller entry was far rougher."}, "notes": ["The response has local fields but no excitons, and keeps r²SCAN's own gap, which is about 1.0 eV on its k-mesh, though a mesh can miss the band edges.", "d is half of χ⁽²⁾, in Voigt's notation with x along a, y along b and z normal to both. Symmetry, and Kleinman's at low frequency, gives the entries that aren't listed, and all change sign in the inverted crystal.", "A powder's d is Kurtz and Perry's root mean square over orientations, which ignores phase matching. The largest d is a size, without its sign.", "Where a cation has a lone pair, as Pb, Bi and Sn can, r²SCAN can greatly overstate the polar distortion, as it did in PbTiO₃ and Sn₂P₂S₆.", "The values leave out spin–orbit coupling."], "caution": "The crystal's structure or ground state is in some doubt; see the notes after the results.", "values": {"powder_d_pm_per_V": 77.1, "largest_d_with_pump_and_harmonic_polarised_alike_pm_per_V": 103, "light_polarised_for_that_d": "at θ = 79° from z and φ = 40° from x", "d_pm_per_V": {"d11": 90.1, "d12": 64.2, "d13": 48.6, "d32": 16.5, "d33": -7.1, "d31": -1.54}, "refractive_indices_for_light_polarised": {"at θ = 5° from z and φ = 180° from x": 3.38, "at θ = 85° from z and φ = 0° from x": 3.673, "along b": 3.886}, "miller_ratio_pm_per_V": 0.041}, "structure": {"cell": {"a": 4.446, "b": 4.222, "c": 11.818, "beta": 91.96}, "sites": [["Sr", "1a", 0, 0, 0], ["Sn", "1a", 0.2247, 0, 0.5064], ["Sn", "1b", 0.5238, 0.5, 0.7308], ["Sn", "1b", 0.7349, 0.5, 0.2398], ["Se", "1a", 0.3324, 0, 0.2499], ["Se", "1a", 0.9318, 0, 0.7358], ["Se", "1b", 0.4928, 0.5, 0.9598], ["Se", "1b", 0.8277, 0.5, 0.4642]], "relaxed_in": "r²SCAN+rVV10", "starting_structure": "a calculated one from the Open Quantum Materials Database"}, "ground_state": {"method": "r²SCAN+rVV10", "program": "dft", "energy_above_hull_meV_per_atom": 31, "magnetic_order": "none"}, "notes_on_the_results": {"notes": ["Miller's ratio is the powder's d over the cube of the mean linear susceptibility. The run bounds its own numerical error at 0.74 pm/V in an entry of d.", "The remaining notes are on the crystal's structure and ground state.", "At its size, the gap in r²SCAN+rVV10 is typically 20 to 40% too narrow, by our tests, and can be under half the real one."]}, "run_times": {"this_property": ["r²SCAN DFPT Raman tensors and χ⁽²⁾ with their ground state (8 atoms, 60 k-points, 360-point k-mesh for the density and further k-points of its own for the field's response): 37 min on 16 vCPUs (Intel Xeon)."]}}